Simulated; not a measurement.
{"formula": "Sr3InCrO6", "space_group": "R-3c", "property": "lattice thermal conductivity", "of": {"temperature_K": 300}, "method": {"name": "the phonons' Boltzmann equation with three-phonon, four-phonon and isotope scattering but none by spins, and wave-like tunnelling between branches, on forces from r²SCAN+U", "program": "The DFT code, phono3py 4.13 and FourPhonon 1.3, with our own scripts for the force constants", "known_error": "In our test of r²SCAN near 300 K on 44 crystals that are bonded in three dimensions, it lay typically 13% above single crystals' measured values and 50% above polycrystals', and one in ten was off by a factor of 2. None of those was a metal or a magnet, or held hydrogen."}, "notes": ["The crystal is taken as perfectly ordered, and any mixing of its elements on one kind of site, as in a solid solution, would usually lower the conductivity, and greatly if their masses differ widely.", "The conductivity is a mean over directions, for the perfect lattice as it is at 0 K, whether or not that survives to this temperature.", "The force constants were fitted to the forces in 64 randomly displaced supercells, with Born charges found by perturbation theory with PBEsol+U, on the crystal as relaxed in that, with a U of 2.8 eV on Cr.", "The forces are those of the antiferromagnetic state that was calculated, at 0 K. Heat that the spins carry is left out, and so is their scattering of phonons. That scattering would lower the lattice's part, above all where the spins are disordered. In our test at 300 K, MnF₂, MnO and MnTe, and NiO and Fe₂O₃ with a U, came out at 0.7 to 1.4 times their measured conductivities, but Cr₂O₃ at 3.4 times.", "The strongest bonds set the cubic forces' share, which says little of a loosely held atom.", "The carriers' medians are weighted by the heat that each mode carries, and that of the free path needn't be the product of the other two. These medians follow whichever modes still carry the heat, so more scattering can raise them.", "Branches are counted from the lowest at each wavevector.", "The phonons' mesh has 375 wavevectors, and a listed mode's share of the heat is that of all its equivalent wavevectors together. The modes nearest Γ also stand for the longer waves that the mesh misses, so their shares, and those of the lowest frequencies, depend on the mesh.", "Tunnelling between branches is in the conductivity, and is left out of the shares of the heat and of the medians.", "The grains' walls are taken to scatter every phonon. The values by axis within one grain have the bulk crystal's tunnelling.", "The heat capacity and the diffusivity too are the vibrations' alone.", "Wavevectors q are in the reciprocal axes of the conventional cell.", "The remaining notes are on the crystal's structure and ground state.", "In our tests on oxides, the gap in r²SCAN with a U missed measured ones by 0.5 eV on average, and was about as often too wide as too narrow.", "r²SCAN+U can choose the wrong magnetic order, or give one to a crystal that really has none."], "values": {"conductivity_W_per_m_K": 5.6, "conductivity_by_axis_W_per_m_K": {"a": 4.6, "b": 4.6, "c": 7.7}, "isotopically_pure_conductivity_W_per_m_K": 5.6, "conductivity_in_100_nm_grains_W_per_m_K": 3.9, "conductivity_by_axis_within_one_100_nm_grain_W_per_m_K": {"a": 3.2, "b": 3.2, "c": 5.5}, "frequency_below_which_heat_is_carried_in_100_nm_grains_cm-1": {"50%": 84, "90%": 204}, "percent_of_heat_by_the_lowest_three_branches_in_100_nm_grains": 61, "lattice_thermal_diffusivity_mm2_per_s": 2.3, "isochoric_heat_capacity_MJ_per_m3_K": 2.49, "heat_carriers": {"median_free_path_nm": 32, "median_speed_km_per_s": 3.1, "median_lifetime_ps": 8.8, "percent_of_heat_capacity_that_carries_half_the_heat": 0.8}, "frequency_below_which_heat_is_carried_cm-1": {"50%": 65, "90%": 175}, "percent_of_heat_by_frequency_cm-1": {"0 to 50": 34, "50 to 75": 22, "75 to 100": 18, "100 to 125": 6, "125 to 150": 6, "150 to 175": 5, "175 to 200": 3, "200 to 225": 1, "225 to 250": 1, "over 250": 5}, "percent_of_heat_by_branch": {"1": 21, "2": 27, "3": 25, "4": 3, "5": 2, "6": 1, "7 to 66": 22}, "modes_that_carry_the_most_heat": [{"branch": 3, "at": "q = (1/5, 0, 0)", "equivalent_wavevectors": 6, "frequency_cm-1": 47, "speed_km_per_s": 5.7, "lifetime_ps": 20, "percent_of_heat": 5.2}, {"branch": 3, "at": "q = (0, 0, 1/5)", "equivalent_wavevectors": 2, "frequency_cm-1": 42, "speed_km_per_s": 6.8, "lifetime_ps": 45, "percent_of_heat": 4.3}, {"branch": 2, "at": "q = (1/5, 0, 0)", "equivalent_wavevectors": 6, "frequency_cm-1": 26, "speed_km_per_s": 3.3, "lifetime_ps": 46, "percent_of_heat": 4.2}, {"branch": 2, "at": "q = (1/5, 0, 1/5)", "equivalent_wavevectors": 6, "frequency_cm-1": 38, "speed_km_per_s": 3.8, "lifetime_ps": 34, "percent_of_heat": 3.2}, {"branch": 1, "at": "q = (1/5, 0, 0)", "equivalent_wavevectors": 6, "frequency_cm-1": 26, "speed_km_per_s": 3.2, "lifetime_ps": 37, "percent_of_heat": 3.1}, {"branch": 3, "at": "q = (1/5, 0, 1/5)", "equivalent_wavevectors": 6, "frequency_cm-1": 59, "speed_km_per_s": 5.7, "lifetime_ps": 15, "percent_of_heat": 3.1}, {"branch": 3, "at": "q = (0, 1/5, 1/5)", "equivalent_wavevectors": 6, "frequency_cm-1": 57, "speed_km_per_s": 5.6, "lifetime_ps": 14, "percent_of_heat": 2.9}, {"branch": 2, "at": "q = (0, 1/5, 1/5)", "equivalent_wavevectors": 6, "frequency_cm-1": 39, "speed_km_per_s": 3.7, "lifetime_ps": 31, "percent_of_heat": 2.8}], "heat_capacity_weighted_anharmonic_linewidth_percent_of_frequency": 1.9, "cubic_forces_at_classical_thermal_displacements_percent_of_harmonic": 14, "four_phonon_percent_of_heat_carrying_phonons_scattering": 4, "tunnelling_percent_of_conductivity": 8}, "structure": {"cell": {"a": 9.693, "c": 11.171}, "sites": [["Sr", "18e", 0.366, 0, 0.25], ["In", "6a", 0, 0, 0.25], ["Cr", "6b", 0, 0, 0], ["O", "36f", 0.0206, 0.1728, 0.3886]], "relaxed_in": "r²SCAN+U (U = 1 eV on Cr)", "starting_structure": "a calculated one from the Materials Cloud three-dimensional crystals database, as copied in the data set Massive Atomic Diversity"}, "ground_state": {"method": "r²SCAN+U", "program": "dft", "energy_above_hull_meV_per_atom": 0, "magnetic_order": "antiferromagnetic"}, "notes_on_the_results": {"notes": ["The conductivity would be 4% higher without four-phonon scattering, and unchanged in the relaxation-time approximation.", "Our own correction for the longest sound waves, which phono3py's mesh samples poorly, gives 13% of the conductivity.", "Tunnelling isn't calculated again for the mean values without four-phonon scattering, with one isotope of each element and in grains, but is held at 0.44 W/(m K).", "By the fitted force constants, the lowest optical mode at Γ is 105 cm⁻¹, moving the atoms mostly perpendicular to c, with 62% of its kinetic energy on In and 31% on Sr; and the lowest mode of the waves that double the cell, at q = (1/2, 0, 1/2), is 74 cm⁻¹, moving the atoms mostly perpendicular to c, with 49% of its kinetic energy on Sr, 31% on In and 14% on O.", "A separate calculation of its harmonic spectrum, by frozen waves, found no imaginary mode at its own wavevectors."]}, "run_times": {"this_property": ["Drawing of randomly displaced supercells: 3 s on 4 vCPUs (Intel Xeon).", "r²SCAN+U single point, 68 runs (spin-polarised): from 15 s (66 atoms, 4 k-points) to 78 s (110 atoms, 2×2×2 k-mesh) on 16 vCPUs (AMD EPYC), summing to 40 min.", "PBEsol+U single point (22 atoms, 32 k-points, spin-polarised): 11 s on 4 vCPUs (AMD EPYC).", "PBEsol+U single point (22 atoms, 128 k-points, spin-polarised): 10 s on 16 vCPUs (AMD EPYC).", "PBEsol+U relaxation (22 atoms, 32 k-points, spin-polarised, 6 steps): 9 s on 16 vCPUs (AMD EPYC).", "PBEsol+U single point with band energies, 2 runs (22 atoms, 128 k-points, spin-polarised): 14 s (bands at 55 k-points) and 15 s (bands at 35 k-points) on 16 vCPUs (AMD EPYC).", "PBEsol+U DFPT permittivity and Born charges with their ground state (22 atoms, 54 k-points, 96-point k-mesh for the field's response in a reduced basis, spin-polarised): 4.2 min on 16 vCPUs (AMD EPYC).", "phono3py and FourPhonon, phonon Boltzmann transport with three-phonon scattering and randomly sampled four-phonon processes, after a fit of force constants to given forces (22 atoms, 375 three-phonon q-points): 5.5 min on 16 vCPUs (Intel Xeon).", "Together these used 13 vCPU-hours."]}}